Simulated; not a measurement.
{"formula": "GeS2", "space_group": "I-42d", "property": "shifts of the vibrations at Γ with pressure", "method": {"name": "harmonic modes at Γ, from force constants by perturbation theory in r²SCAN, in cells with 2% less and more volume, with the shape and atoms relaxed", "program": "The DFT code, with our own scripts for the modes and their slopes", "known_error": "In our tests on 14 insulators without moments, half of 62 measured slopes, all under 10 cm⁻¹ per GPa, were met within 0.4, and nine in ten within 1.1."}, "notes": ["A Grüneisen parameter is −d ln ν/d ln V, and a slope is that times the frequency over the bulk modulus, both at zero pressure and 0 K.", "In our tests, two codes' Grüneisen parameters differed by up to 0.15 for lines above 170 cm⁻¹, and mostly by up to 0.4 for those from 90 to 150, and none under 90 was compared. For a line near 90 cm⁻¹ that pressure softens fast, they were −5.9 and −4.4.", "Polar modes are taken at their transverse frequencies.", "The remaining notes are on the crystal's structure and ground state.", "The measured crystal that matches it was made under high pressure, and may be only metastable at normal pressure.", "A real form can lie above another if it is made at high pressure or temperature. DFT can also misrank two forms, as r²SCAN puts rutile above anatase, and hcp Co above bcc.", "The gap in r²SCAN is typically 20 to 30% too narrow, by our tests."], "caution": "The crystal's structure or ground state is in some doubt; see the notes after the results.", "values": {"highest_mode_slope_cm-1_per_GPa": 6.3, "highest_mode_gruneisen_parameter": 0.34, "least_gruneisen_parameter_of_modes_from_50_cm-1": 0.0, "modes": [{"frequency_cm-1": 102, "symmetry": "E", "allowed_in": "Raman and infrared", "gruneisen_parameter": 1.2, "slope_cm-1_per_GPa": 5.4, "kinetic_energy_and_motion": "S 91%"}, {"frequency_cm-1": 155, "symmetry": "A2", "allowed_in": "neither Raman nor infrared", "gruneisen_parameter": 0.9, "slope_cm-1_per_GPa": 6.5, "kinetic_energy_and_motion": "S 100%"}, {"frequency_cm-1": 156, "symmetry": "B2", "allowed_in": "Raman and infrared", "gruneisen_parameter": 0.5, "slope_cm-1_per_GPa": 3.5, "kinetic_energy_and_motion": "S 72%, Ge 28%"}, {"frequency_cm-1": 162, "symmetry": "E", "allowed_in": "Raman and infrared", "gruneisen_parameter": 0.0, "slope_cm-1_per_GPa": 0.0, "kinetic_energy_and_motion": "Ge 70%, S 30%"}, {"frequency_cm-1": 201, "symmetry": "B1", "allowed_in": "Raman", "gruneisen_parameter": 0.29, "slope_cm-1_per_GPa": 2.7, "kinetic_energy_and_motion": "Ge 79%, S 21%"}, {"frequency_cm-1": 299, "symmetry": "A1", "allowed_in": "Raman", "gruneisen_parameter": 0.72, "slope_cm-1_per_GPa": 9.7, "kinetic_energy_and_motion": "S 100%"}, {"frequency_cm-1": 370, "symmetry": "B2", "allowed_in": "Raman and infrared", "gruneisen_parameter": 0.32, "slope_cm-1_per_GPa": 5.3, "kinetic_energy_and_motion": "S 81%, Ge 19%; stretches Ge–S"}, {"frequency_cm-1": 373, "symmetry": "E", "allowed_in": "Raman and infrared", "gruneisen_parameter": 0.29, "slope_cm-1_per_GPa": 4.9, "kinetic_energy_and_motion": "S 63%, Ge 37%; stretches Ge–S"}, {"frequency_cm-1": 376, "symmetry": "B1", "allowed_in": "Raman", "gruneisen_parameter": 0.48, "slope_cm-1_per_GPa": 8.2, "kinetic_energy_and_motion": "S 79%, Ge 21%; stretches Ge–S"}, {"frequency_cm-1": 376, "symmetry": "A2", "allowed_in": "neither Raman nor infrared", "gruneisen_parameter": 0.2, "slope_cm-1_per_GPa": 3.3, "kinetic_energy_and_motion": "S 100%; stretches Ge–S"}, {"frequency_cm-1": 404, "symmetry": "E", "allowed_in": "Raman and infrared", "gruneisen_parameter": 0.34, "slope_cm-1_per_GPa": 6.3, "kinetic_energy_and_motion": "S 70%, Ge 30%; stretches Ge–S"}], "bulk_modulus_GPa": 22, "percent_change_of_axes_for_1_percent_of_volume": {"a": 0.57, "c": -0.13}}, "measured": ["Measured on GeS2 (amorphous): bulk modulus 13.5 GPa."], "structure": {"cell": {"a": 5.676, "c": 9.018}, "sites": [["Ge", "4a", 0, 0, 0], ["S", "8d", 0.2283, 0.25, 0.125]], "relaxed_in": "r²SCAN", "starting_structure": "a measured one from the Crystallography Open Database"}, "ground_state": {"method": "r²SCAN", "program": "dft", "energy_above_hull_meV_per_atom": 7, "magnetic_order": "none"}, "notes_on_the_results": {"notes": ["A separate calculation of its harmonic spectrum, by frozen waves, found no imaginary mode at its own wavevectors.", "The remaining notes are on the crystal's structure and ground state.", "Its volume ends 6% larger than in the measured structure from which it began, which is beyond the usual error.", "The crystal lies 7 meV per atom above another structure of this formula, a measured one (COD 2106673) in space group P2_1/c, whose strongest bonds, judged by their lengths, form layers."]}, "run_times": {"this_property": ["r²SCAN relaxation in a fixed cell, 7 runs (6 atoms, 245 k-points): from 10 s (1 step) to 19 s (3 steps) on 4 vCPUs (AMD EPYC), summing to 93 s.", "r²SCAN DFPT Γ-point phonons with their ground state, 3 runs (6 atoms, 75 k-points): 25 to 27 s each on 4 vCPUs (AMD EPYC), summing to 77 s.", "Together these used 11 vCPU-minutes."]}}